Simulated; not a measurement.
{"case": "Te in place of Ge or Si at the interface of Si₀.₅Ge₀.₅ on Si(111)", "method": "The results below are calculated by density functional theory, and not measured. Each follows the name of its functional. The learned potential PET-MAD relaxed 258 starting structures. From its lowest, undistorted sites, forms found in other regions and displacements of the best, r²SCAN in our DFT code (PAW, 500 eV, Gaussian smearing of 0.1 eV) relaxed 40 to 0.02 eV/Å on a shifted 3×3 k-mesh, and gave the listed sites' values on 9×9. The cell keeps the clean superlattice's size. HSE06, also in our DFT code, ran on the whole cell at r²SCAN's structures. Its value is its difference from r²SCAN on 3×3, added to r²SCAN's. Taking that on 2×2 instead moves the energies and shifts that are given by up to 0.01 eV. Band edges are the bulk crystal's in the same functional, placed in the cell by the potential at its atoms. For the lower density, only each region's lowest site, and any undistorted rival of a distorted one, were relaxed again by r²SCAN in a wider cell, with spin where they had it and values on 4×4. The meshes leave a change of under about 0.03 eV between the densities unresolved. A site has spin only where a moment is given. Nothing has spin–orbit coupling.", "check_against_measurements": "Eight partition energies, of B, P and As between Si or Ge and SiGe and of Be and Zn at junctions on GaAs and InP, were compared with values worked out from measured concentrations, after scaling to the measured alloy where that differed. r²SCAN had the preferred side right in all eight and missed them by 0.05 eV (root mean square), and HSE06 by 0.07 eV, against 0.12 eV for guessing no preference. Arsenic was tested only against Ge, and the values on Si are means over two ordered alloys, of which that with 25% Ge gave P no preference. No measurement tested the segregation energies to the interface itself, the shifts, the offsets, any interstitial, any other dopant or host, or any other sort of junction.", "numerical_checks": "In 13 cases at such junctions, r²SCAN single points in VASP came within 0.02 eV of our DFT code's for one segregation energy each and any shift, and a finer k-mesh moved those by up to 0.02 eV. A longer search found no lower site for that energy. In eight more, with Li, Na, Cu, Br, Tl, Pb, Sc and Cd, r²SCAN in VASP came within 0.03 eV.", "limits": "This is one ordered interface at 0 K, with one dopant atom in each cell. It has no steps, dislocations, vacancies, clusters or second phases, which can dominate a real sample, and nothing tests whether so much of the dopant would dissolve.", "interface": "Calculated figures here are r²SCAN's, unless another method is named. The cell is a coherent (111) superlattice of 28 Å of Si and 29 Å of Si₀.₅Ge₀.₅, in the diamond structure, at r²SCAN's lattice constant of Si (a = 5.444 Å). The Si₀.₅Ge₀.₅ is compressed by 1.9% in the plane. The Si₀.₅Ge₀.₅ is an ordered stand-in for the random alloy, in which every atom has two Ge and two Si neighbours. The interfaces lie between bilayers. The atoms and the period were relaxed in r²SCAN from the ideal lattice's sites. No intermixed or stepped interface was tried, and there are no dislocations.", "definitions": "The segregation energy is that of the cell with Te on the lowest site found at the interface, less that with it on the lowest found in one side's interior, both in place of Ge or Si. It is negative where the dopant prefers the interface, which reaches from about 4.5 Å under the boundary to 3.2 Å over it. The boundary is the height at which Si, below, meets Si₀.₅Ge₀.₅. The energies in sites count from that lowest site at the interface. Every cell is neutral and has one dopant, so in an interior too the dopants form a sheet. Its carriers can pass to the other side, 1 to 2 nm away, so that reference isn't a bulk crystal's at a set Fermi level. The shift is the rise that the dopant gives to the bands of Si₀.₅Ge₀.₅ against those of Si, from the electrostatic potential at each side's deep atoms, followed along its slope to the boundary. Only one of the cell's two interfaces is doped. An offset is the edge of Si₀.₅Ge₀.₅ less that of Si. Te was also tried as an interstitial, with DFT only where the potential put that near the lowest. Sites that replace different atoms are compared at the chemical potentials that the crystals Si and SiGe set.", "warnings": ["The alloy is one ordered arrangement. In r²SCAN two such alloys on Si departed from a steady trend with Ge by about 0.1 eV in the conduction offset and 0.06 eV in donors' energies, so smaller values needn't have a random alloy's sign.", "Some of these results are doubtful; see the notes after them."], "dopant_density_in_1e14_per_cm2": 1.95, "segregation_energy_eV": {"from the interior of Si": {"r2SCAN": -0.04, "HSE06": -0.05}, "from the interior of Si₀.₅Ge₀.₅": {"r2SCAN": -0.13, "HSE06": -0.12}}, "band_offset_shift_eV": {"r2SCAN": null, "HSE06": null}, "lowest_site_at_the_interface": {"relaxed_in": "r2SCAN", "place": "the second atomic layer of Si", "sort": "in place of Si", "height_over_the_boundary_A": -2.0, "neighbours": "2 Si at 2.53 to 2.54 Å", "replaces_atom": 66, "an_atom_beside_it_bonds_to_one_beside_its_copy_in_the_next_cell": true, "largest_move_of_another_atom_A": 0.8}, "partition_energy_eV": {"inside Si₀.₅Ge₀.₅ less inside Si": {"r2SCAN": 0.08, "HSE06": 0.07}}, "band_offsets_eV": {"r2SCAN": {"clean": {"valence": 0.41, "conduction": 0.07}}, "HSE06": {"clean": {"valence": 0.45, "conduction": 0.04}}}, "at_a_lower_density_in_r2SCAN": {"dopant_density_in_1e14_per_cm2": 0.65, "segregation_energy_eV": {"from the interior of Si": 0.03, "from the interior of Si₀.₅Ge₀.₅": -0.02}, "band_offset_shift_eV": null, "neighbours_at_the_interface": "4 Si at 2.64 to 2.68 Å"}, "sites": [{"relaxed_in": "r2SCAN", "place": "the interior of Si", "sort": "in place of Si", "height_over_the_boundary_A": -14.6, "neighbours": "2 Si at 2.53 to 2.55 Å", "replaces_atom": 33, "an_atom_beside_it_bonds_to_one_beside_its_copy_in_the_next_cell": true, "largest_move_of_another_atom_A": 0.8, "counts_as_the_interface": false, "energy_eV": {"r2SCAN": 0.04, "HSE06": 0.05}}, {"relaxed_in": "r2SCAN", "place": "the sixth atomic layer of Si", "sort": "in place of Si", "height_over_the_boundary_A": -8.3, "neighbours": "2 Si at 2.53 to 2.55 Å", "replaces_atom": 49, "an_atom_beside_it_bonds_to_one_beside_its_copy_in_the_next_cell": true, "largest_move_of_another_atom_A": 0.8, "counts_as_the_interface": false, "energy_eV": {"r2SCAN": 0.04}}, {"relaxed_in": "r2SCAN", "place": "the third atomic layer of Si", "sort": "in place of Si", "height_over_the_boundary_A": -4.3, "neighbours": "2 Si at 2.53 to 2.55 Å", "replaces_atom": 62, "an_atom_beside_it_bonds_to_one_beside_its_copy_in_the_next_cell": true, "largest_move_of_another_atom_A": 0.8, "counts_as_the_interface": true, "energy_eV": {"r2SCAN": 0.04}, "band_offset_shift_eV": {"r2SCAN": null}}, {"relaxed_in": "r2SCAN", "place": "the second atomic layer of Si", "sort": "in place of Si", "height_over_the_boundary_A": -2.0, "neighbours": "2 Si at 2.53 to 2.55 Å", "replaces_atom": 68, "an_atom_beside_it_bonds_to_one_beside_its_copy_in_the_next_cell": true, "largest_move_of_another_atom_A": 0.8, "counts_as_the_interface": true, "energy_eV": {"r2SCAN": 0.04}, "band_offset_shift_eV": {"r2SCAN": null}}, {"relaxed_in": "r2SCAN", "place": "the second atomic layer of Si", "sort": "in place of Si", "height_over_the_boundary_A": -2.0, "neighbours": "2 Si at 2.52 to 2.55 Å", "replaces_atom": 65, "an_atom_beside_it_bonds_to_one_beside_its_copy_in_the_next_cell": true, "largest_move_of_another_atom_A": 0.8, "counts_as_the_interface": true, "energy_eV": {"r2SCAN": 0.03, "HSE06": 0.03}, "band_offset_shift_eV": {"r2SCAN": null, "HSE06": null}}, {"relaxed_in": "r2SCAN", "place": "the second atomic layer of Si", "sort": "in place of Si", "height_over_the_boundary_A": -2.0, "neighbours": "2 Si at 2.53 to 2.54 Å", "replaces_atom": 66, "an_atom_beside_it_bonds_to_one_beside_its_copy_in_the_next_cell": true, "largest_move_of_another_atom_A": 0.8, "counts_as_the_interface": true, "energy_eV": {"r2SCAN": 0.0, "HSE06": 0.0}, "band_offset_shift_eV": {"r2SCAN": null, "HSE06": null}}, {"relaxed_in": "r2SCAN", "place": "the first atomic layer of Si", "sort": "in place of Si", "height_over_the_boundary_A": -1.2, "neighbours": "3 Si at 2.66 to 2.72 Å and 1 Ge at 2.70 Å", "replaces_atom": 71, "counts_as_the_interface": true, "energy_eV": {"r2SCAN": 0.19}, "band_offset_shift_eV": {"r2SCAN": null}}, {"relaxed_in": "r2SCAN", "place": "the first atomic layer of Si", "sort": "in place of Si", "height_over_the_boundary_A": -1.1, "neighbours": "2 Si at 2.52 to 2.55 Å", "replaces_atom": 70, "an_atom_beside_it_bonds_to_one_beside_its_copy_in_the_next_cell": true, "largest_move_of_another_atom_A": 0.8, "counts_as_the_interface": true, "energy_eV": {"r2SCAN": 0.05}, "band_offset_shift_eV": {"r2SCAN": null}}, {"relaxed_in": "r2SCAN", "place": "the interior of Si₀.₅Ge₀.₅", "sort": "in place of Si", "height_over_the_boundary_A": 14.0, "neighbours": "2 Si at 2.52 to 2.93 Å and 1 Ge at 2.63 Å", "replaces_atom": 105, "an_atom_beside_it_bonds_to_one_beside_its_copy_in_the_next_cell": true, "largest_move_of_another_atom_A": 0.9, "counts_as_the_interface": false, "energy_eV": {"r2SCAN": 0.23}}, {"relaxed_in": "r2SCAN", "place": "the interior of Si₀.₅Ge₀.₅", "sort": "in place of Ge", "height_over_the_boundary_A": 14.0, "neighbours": "2 Si at 2.52 to 2.96 Å and 1 Ge at 2.62 Å", "replaces_atom": 106, "an_atom_beside_it_bonds_to_one_beside_its_copy_in_the_next_cell": true, "largest_move_of_another_atom_A": 0.9, "counts_as_the_interface": false, "energy_eV": {"r2SCAN": 0.13, "HSE06": 0.12}}, {"relaxed_in": "r2SCAN", "place": "the interior of Si₀.₅Ge₀.₅", "sort": "in place of Ge", "height_over_the_boundary_A": 14.1, "neighbours": "2 Si at 2.62 to 2.73 Å and 2 Ge at 2.70 to 2.77 Å", "replaces_atom": 108, "counts_as_the_interface": false, "energy_eV": {"r2SCAN": 0.28}}], "change_in_an_electrons_potential_energy": {"about": "In r²SCAN, with the dopant on that lowest site: the median over the other atoms in slices of 4 Å, against the deep atoms of Si.", "height_over_the_boundary_A": [-27, -22, -17, -14, -10, -6, -2, 2, 6, 10, 15, 18, 22, 26], "eV": [0.04, 0.03, 0.02, 0.0, -0.01, -0.06, 0.05, 0.03, 0.07, 0.07, 0.07, 0.06, 0.05, 0.05]}, "why_null": ["For r²SCAN's shift, HSE06's shift and a shift in sites: a site's form may exist only in a dense sheet, and no wider cell bore it out.", "For the lower density's shift and a shift in sites: the doped cell has a partly filled band or bent bands, so that the shift depends on where it's read."], "structures": {"about": "Cartesian positions in Å, both relaxed in r²SCAN. The doped one has the lowest site at the interface, and began from PET-MAD's relaxed structure. Atoms count from 1.", "cell": [[7.6995, 0.0, 0.0], [-3.8497, 6.668, 0.0], [0.0, 0.0, 57.3353]], "boundary_z": 27.82, "clean": ["Si 3.849 0.006 0.681", "Si -1.934 3.334 0.719", "Si 1.935 3.334 0.684", "Si 0.000 -0.005 0.722", "Si 0.005 2.226 1.476", "Si -1.918 5.559 1.490", "Si 1.918 5.554 1.479", "Si 3.846 2.219 1.494", "Si 0.002 2.225 3.837", "Si -1.921 5.558 3.847", "Si 1.920 5.555 3.838", "Si 3.847 2.220 3.849", "Si 1.923 1.111 4.634", "Si 5.777 1.110 4.624", "Si 3.849 4.446 4.624", "Si 0.001 4.444 4.634", "Si 1.923 1.111 6.990", "Si 5.776 1.111 6.983", "Si 3.849 4.446 6.983", "Si 0.000 4.444 6.989", "Si 3.850 0.000 7.771", "Si -1.926 3.333 7.771", "Si 1.926 3.334 7.774", "Si -0.001 -0.001 7.773", "Si 3.849 0.000 10.129", "Si -1.926 3.333 10.129", "Si 1.925 3.334 10.131", "Si -0.001 -0.001 10.130", "Si -0.001 2.222 10.915", "Si -1.925 5.556 10.915", "Si 1.924 5.556 10.916", "Si 3.849 2.222 10.916", "Si -0.001 2.222 13.273", "Si -1.926 5.556 13.273", "Si 1.924 5.556 13.273", "Si 3.849 2.222 13.273", "Si 1.924 1.111 14.059", "Si 5.774 1.111 14.059", "Si 3.849 4.445 14.059", "Si -0.001 4.445 14.059", "Si 1.924 1.111 16.417", "Si 5.773 1.111 16.415", "Si 3.848 4.445 16.417", "Si -0.001 4.445 16.416", "Si 3.849 -0.001 17.203", "Si -1.925 3.333 17.201", "Si 1.923 3.334 17.203", "Si -0.002 0.000 17.202", "Si 3.849 -0.001 19.561", "Si -1.926 3.333 19.558", "Si 1.922 3.334 19.561", "Si -0.003 0.000 19.558", "Si -0.002 2.221 20.348", "Si -1.928 5.556 20.342", "Si 1.925 5.556 20.349", "Si 3.849 2.223 20.343", "Si -0.003 2.221 22.707", "Si -1.929 5.556 22.698", "Si 1.925 5.557 22.708", "Si 3.849 2.224 22.698", "Si 1.928 1.109 23.485", "Si 5.769 1.112 23.493", "Si 3.851 4.442 23.494", "Si -0.004 4.447 23.483", "Si 1.929 1.109 25.842", "Si 5.766 1.114 25.853", "Si 3.852 4.442 25.856", "Si -0.006 4.449 25.838", "Si 3.848 -0.005 26.650", "Si -1.917 3.334 26.647", "Si 1.914 3.334 26.613", "Si -0.001 0.005 26.610", "Si 3.831 -0.016 29.013", "Si -1.897 3.345 29.009", "Ge 1.891 3.325 29.007", "Ge 0.019 0.018 29.002", "Si -0.025 2.229 29.863", "Si -1.913 5.544 29.814", "Ge 1.910 5.573 29.867", "Ge 3.872 2.216 29.812", "Si -0.023 2.210 32.226", "Ge -1.953 5.546 32.211", "Si 1.948 5.569 32.261", "Ge 3.871 2.238 32.247", "Ge 1.904 1.124 33.081", "Si 5.791 1.102 33.052", "Si 3.832 4.455 33.085", "Ge 0.017 4.436 33.043", "Si 1.944 1.122 35.480", "Ge 5.750 1.103 35.447", "Si 3.831 4.435 35.451", "Ge 0.018 4.459 35.477", "Si 3.830 0.011 36.308", "Ge -1.947 3.348 36.316", "Si 1.943 3.324 36.272", "Ge 0.019 -0.010 36.275", "Si 3.829 -0.010 38.675", "Si -1.906 3.345 38.712", "Ge 1.901 3.325 38.669", "Ge 0.019 0.013 38.708", "Si -0.018 2.234 39.535", "Si -1.905 5.547 39.502", "Ge 1.901 5.570 39.541", "Ge 3.868 2.212 39.504", "Si -0.020 2.213 41.903", "Ge -1.947 5.548 41.898", "Si 1.943 5.567 41.938", "Ge 3.868 2.235 41.936", "Ge 1.901 1.125 42.769", "Si 5.795 1.101 42.729", "Si 3.832 4.457 42.762", "Ge 0.018 4.434 42.732", "Si 1.943 1.122 45.165", "Ge 5.753 1.102 45.126", "Si 3.831 4.436 45.129", "Ge 0.019 4.457 45.165", "Si 3.831 0.012 45.989", "Ge -1.949 3.347 45.998", "Si 1.946 3.323 45.955", "Ge 0.019 -0.012 45.961", "Si 3.830 -0.009 48.356", "Si -1.907 3.344 48.395", "Ge 1.905 3.324 48.351", "Ge 0.020 0.011 48.393", "Si -0.016 2.235 49.214", "Si -1.903 5.546 49.187", "Ge 1.900 5.569 49.220", "Ge 3.868 2.210 49.191", "Si -0.018 2.214 51.580", "Ge -1.943 5.547 51.586", "Si 1.942 5.566 51.615", "Ge 3.868 2.233 51.625", "Ge 1.897 1.125 52.456", "Si 5.800 1.098 52.406", "Si 3.830 4.459 52.439", "Ge 0.023 4.431 52.422", "Si 1.938 1.123 54.853", "Ge 5.762 1.098 54.800", "Si 3.825 4.440 54.803", "Ge 0.024 4.452 54.857", "Si 3.834 0.016 55.653", "Ge -1.958 3.345 55.661", "Si 1.955 3.322 55.658", "Ge 0.020 -0.018 55.666"], "doped": ["Si 3.844 0.011 0.650", "Si -1.939 3.339 0.688", "Si 1.930 3.338 0.654", "Si -0.005 0.000 0.692", "Si 0.000 2.231 1.441", "Si -1.923 5.563 1.456", "Si 1.914 5.559 1.444", "Si 3.842 2.223 1.460", "Si 0.005 2.226 3.798", "Si -1.919 5.559 3.809", "Si 1.923 5.556 3.799", "Si 3.849 2.221 3.811", "Si 1.926 1.112 4.591", "Si 5.780 1.111 4.581", "Si 3.852 4.447 4.582", "Si 0.004 4.444 4.591", "Si 1.932 1.109 6.944", "Si 5.785 1.108 6.935", "Si 3.858 4.444 6.937", "Si 0.010 4.442 6.942", "Si 3.861 -0.003 7.720", "Si -1.915 3.330 7.719", "Si 1.936 3.331 7.724", "Si 0.009 -0.003 7.723", "Si 3.867 -0.006 10.073", "Si -1.909 3.327 10.073", "Si 1.942 3.328 10.078", "Si 0.015 -0.006 10.076", "Si 0.017 2.216 10.858", "Si -1.907 5.550 10.853", "Si 1.942 5.551 10.859", "Si 3.868 2.216 10.857", "Si 0.023 2.213 13.212", "Si -1.901 5.547 13.205", "Si 1.948 5.548 13.213", "Si 3.874 2.213 13.209", "Si 1.951 1.100 13.989", "Si 5.799 1.102 13.997", "Si 3.876 4.435 13.989", "Si 0.023 4.436 13.993", "Si 1.957 1.097 16.341", "Si 5.805 1.099 16.353", "Si 3.883 4.432 16.341", "Si 0.028 4.434 16.346", "Si 3.880 -0.014 17.136", "Si -1.893 3.322 17.135", "Si 1.957 3.321 17.113", "Si 0.035 -0.015 17.124", "Si 3.886 -0.016 19.493", "Si -1.888 3.319 19.491", "Si 1.961 3.319 19.460", "Si 0.044 -0.019 19.476", "Si 0.046 2.203 20.251", "Si -1.888 5.540 20.281", "Si 1.971 5.536 20.252", "Si 3.878 2.212 20.262", "Si 0.074 2.211 22.605", "Si -1.889 5.539 22.639", "Si 1.980 5.515 22.605", "Si 3.880 2.213 22.617", "Si 1.975 1.088 23.437", "Si 5.830 1.091 23.287", "Si 3.896 4.423 23.446", "Si 0.047 4.429 23.390", "Si 1.873 1.109 25.795", "Te 5.570 1.227 25.796", "Si 3.826 4.498 25.808", "Si 0.125 4.381 25.719", "Si 3.209 -0.448 26.880", "Si -1.850 4.094 26.870", "Si 1.973 3.304 26.613", "Si -0.032 0.028 26.589", "Si 3.740 -0.014 29.108", "Si -1.942 3.421 29.101", "Ge 1.850 3.351 29.010", "Ge -0.041 0.053 29.000", "Si -0.071 2.262 29.872", "Si -2.004 5.595 29.947", "Ge 1.858 5.600 29.877", "Ge 3.827 2.242 29.821", "Si -0.080 2.251 32.240", "Ge -2.057 5.604 32.318", "Si 1.881 5.597 32.277", "Ge 3.811 2.271 32.265", "Ge 1.841 1.187 33.134", "Si 5.734 1.134 33.060", "Si 3.744 4.477 33.139", "Ge -0.060 4.478 33.061", "Si 1.886 1.166 35.522", "Ge 5.693 1.134 35.457", "Si 3.758 4.458 35.494", "Ge -0.039 4.489 35.496", "Si 3.775 0.042 36.323", "Ge -2.005 3.377 36.331", "Si 1.875 3.358 36.321", "Ge -0.041 0.021 36.293", "Si 3.779 0.018 38.689", "Si -1.958 3.370 38.725", "Ge 1.843 3.355 38.707", "Ge -0.033 0.040 38.724", "Si -0.074 2.258 39.556", "Si -1.955 5.572 39.511", "Ge 1.850 5.602 39.561", "Ge 3.817 2.238 39.517", "Si -0.067 2.234 41.917", "Ge -1.991 5.570 41.905", "Si 1.899 5.592 41.952", "Ge 3.826 2.256 41.946", "Ge 1.858 1.146 42.774", "Si 5.750 1.123 42.742", "Si 3.790 4.479 42.767", "Ge -0.025 4.456 42.739", "Si 1.907 1.139 45.166", "Ge 5.716 1.121 45.134", "Si 3.795 4.455 45.130", "Ge -0.017 4.476 45.167", "Si 3.795 0.030 45.989", "Ge -1.984 3.366 45.998", "Si 1.911 3.341 45.952", "Ge -0.016 0.006 45.959", "Si 3.801 0.006 48.352", "Si -1.935 3.360 48.390", "Ge 1.877 3.339 48.344", "Ge -0.008 0.026 48.388", "Si -0.044 2.249 49.204", "Si -1.930 5.560 49.179", "Ge 1.873 5.583 49.210", "Ge 3.841 2.225 49.182", "Si -0.039 2.226 51.566", "Ge -1.964 5.559 51.573", "Si 1.921 5.578 51.600", "Ge 3.848 2.244 51.611", "Ge 1.877 1.137 52.438", "Si 5.781 1.110 52.388", "Si 3.810 4.471 52.421", "Ge 0.003 4.442 52.404", "Si 1.925 1.131 54.830", "Ge 5.749 1.106 54.778", "Si 3.812 4.449 54.780", "Ge 0.011 4.460 54.834", "Si 3.822 0.024 55.627", "Ge -1.970 3.354 55.634", "Si 1.944 3.330 55.632", "Ge 0.008 -0.009 55.640"]}, "notes_on_the_results": {"warnings": ["Inside Si₀.₅Ge₀.₅, the lowest site is a distorted one only at the higher density, and the lower density's values take an undistorted one.", "On one or more of the main sites, an atom beside Te bonds to one beside its copy in the next cell. A lone dopant may not be able to take that form, so any values at the lower density are the better guide."]}, "run_times": ["r²SCAN relaxation in our DFT code, 50 runs (144 atoms): 94 to 469 s each on 16 vCPUs (AMD EPYC).", "search of the dopant's sites with the learned potential PET-MAD (144 atoms): 393 s on 16 vCPUs (Intel Xeon).", "r²SCAN single point in our DFT code, 23 runs (2 to 144 atoms): 4 to 214 s each on 16 vCPUs (AMD EPYC).", "r²SCAN single point in our DFT code, 12 runs (144 atoms): 152 to 311 s each on 32 vCPUs (AMD EPYC).", "HSE06 single point in our DFT code, 5 runs (144 atoms): 124 to 210 s each on 32 vCPUs (AMD EPYC).", "HSE06 single point in our DFT code, 7 runs (2 to 144 atoms): 7 to 139 s each on 16 vCPUs (AMD EPYC).", "r²SCAN relaxation in our DFT code, 6 runs (432 atoms): 217 to 690 s each on 32 vCPUs (AMD EPYC).", "r²SCAN single point in our DFT code, 6 runs (432 atoms): 240 to 1,121 s each on 60 vCPUs (AMD EPYC, Intel Xeon).", "r²SCAN band edges of a bulk crystal in our DFT code, 4 runs (2 to 8 atoms): 4 to 33 s each on 16 vCPUs (AMD EPYC).", "HSE06 band edges of a bulk crystal in our DFT code, 2 runs (2 to 8 atoms): 6 to 48 s each on 16 vCPUs (AMD EPYC)."]}